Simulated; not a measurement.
{"formula": "Rb2Ac2HfS6", "space_group": "C2/m", "property": "relaxed structure and formation energy", "method": {"name": "r²SCAN+rVV10", "program": "dft", "known_error": "On compounds with a large volume per atom in our tests, it missed measured formation enthalpies by 0.06 eV per atom and volumes by 1.7% on average."}, "notes": ["A learned potential took the relaxation's first steps, and DFT finished it. No distortion of lower symmetry was looked for, except any that an order of spins or orbitals brings, so the crystal may be unstable against one.", "The values with spin–orbit coupling rest on a further run, with no atom moved. All the others leave it out.", "The hull is built from a list of measured and predicted phases of these elements, in the same method. Most of those were relaxed by a learned potential and then loosely by DFT, which in a few left the potential's cell as it was.", "In our tests the cohesive energies of 22 transition metals missed by 0.4 eV per atom on average, and a compound carries its elements' errors in proportion.", "A label such as S1 counts that element's sites, in the structure's order.", "The formation energy is relative to bcc Rb, fcc Ac, hcp Hf and orthorhombic S₈.", "Our list of phases has no other structure of this formula, so none was compared.", "Actinium has no stable isotope, so this crystal is radioactive.", "The gap in r²SCAN+rVV10 is typically 20 to 30% too narrow, by our tests."], "structure": {"cell": {"a": 7.345, "b": 12.432, "c": 8.07, "beta": 107.66}, "sites": [["Rb", "4g", 0, 0.1717, 0], ["Ac", "4h", 0, 0.3349, 0.5], ["Hf", "2c", 0, 0, 0.5], ["S", "4i", 0.2226, 0, 0.3077], ["S", "8j", 0.212, 0.1483, 0.6921]], "relaxed_in": "r²SCAN+rVV10", "before_relaxation": {"source": "a calculated one from the Alexandria database", "space_group": "C2/m", "cell": {"a": 7.382, "b": 12.51, "c": 8.212, "beta": 107.01}, "sites": [["Rb", "4g", 0, 0.1679, 0], ["Ac", "4h", 0, 0.3346, 0.5], ["Hf", "2c", 0, 0, 0.5], ["S", "4i", 0.2259, 0, 0.3119], ["S", "8j", 0.2089, 0.1487, 0.6876]]}}, "values": {"formation_energy_eV_per_atom": -2.04, "energy_above_hull_meV_per_atom": 73, "cohesive_energy_eV_per_atom": 5.17, "band_gap_eV": 2.79, "gap_is_direct": true, "least_direct_gap_eV": 2.79, "density_g_per_cm3": 4.71, "volume_Å3_per_atom": 31.92, "magnetic_order": "none", "formation_energy_with_spin_orbit_eV_per_atom": -2.037, "band_gap_with_spin_orbit_eV": 2.76, "least_direct_gap_with_spin_orbit_eV": 2.78, "dimensions_of_bonding": 3, "is_polar": false, "nearest_neighbours_Å": {"Hf–S": 2.57, "Ac–S": 2.96, "Rb–S": 3.31}, "neighbours": {"Rb": "6 S (2 at 3.31, 2 at 3.32 and 2 at 3.53 Å)", "Ac": "6 S (2 at 2.96, 2 at 2.98 and 2 at 2.99 Å) [AcS₆ octahedron, angles 75 to 99°]", "Hf": "6 S (2 at 2.57 and 4 at 2.60 Å) [HfS₆ octahedron]", "S1": "1 Hf at 2.57 Å, 2 Ac at 2.98 Å and 2 Rb at 3.31 Å", "S2": "1 Hf at 2.60 Å, 2 Ac at 2.96 and 2.99 Å and 2 Rb at 3.32 and 3.53 Å"}, "lowest_mixture_of_other_formulas": [{"formula": "Ac2HfS5", "space_group": "Pnma", "share_of_atoms": 0.364, "formation_energy_eV_per_atom": -2.325, "structure_is_by_analogy": true}, {"formula": "RbAcS2", "space_group": "R-3m", "share_of_atoms": 0.364, "formation_energy_eV_per_atom": -2.184, "structure_is_by_analogy": true}, {"formula": "Rb2HfS3", "space_group": "Pnma", "share_of_atoms": 0.273, "formation_energy_eV_per_atom": -1.735, "structure_is_from": "Alexandria"}], "energy_above_that_mixture_meV_per_atom": 73}, "notes_on_the_results": {"notes": ["Through its 6 S, Ac shares edges with 3 Ac and 3 Hf. Through its 6 S, Hf shares edges with 6 Ac. That count leaves out Rb.", "No moments survive from a start with parallel spins.", "The band gap is direct, at the zone-boundary point k = (0, 1, 0). The valence bands are as high at Γ, to within 0.01 eV. Here k is in the reciprocal axes of the conventional cell."]}, "run_times": {"relaxation_and_ground_state": ["The learned potential PET-MAD, first guess at the structure, which DFT may not use (11 atoms): 18 s on 4 vCPUs (Intel Xeon).", "r²SCAN+rVV10 single point, 2 runs (11 atoms): 39 s (3×3×3 k-mesh) and 1.8 min (24 k-points, spin-polarised) on 4 vCPUs (Intel Xeon).", "r²SCAN+rVV10 single point (11 atoms, 5×5×5 k-mesh): 22 s on 16 vCPUs (Intel Xeon).", "r²SCAN+rVV10 relaxation (11 atoms, 24 k-points, 6 steps): 78 s on 16 vCPUs (Intel Xeon).", "r²SCAN+rVV10 single point with band energies (11 atoms, 24 k-points, bands at 77 k-points): 39 s on 16 vCPUs (Intel Xeon).", "r²SCAN+rVV10 single point with band energies (11 atoms, 24 k-points, bands at 10 k-points): 41 s on 4 vCPUs (Intel Xeon).", "r²SCAN+rVV10+SOC single point with band energies (11 atoms, 3×3×3 k-mesh, bands at 9 k-points): 68 s on 16 vCPUs (Intel Xeon).", "Together these used 69 vCPU-minutes."]}}